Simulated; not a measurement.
{"formula": "EuGeBr4", "space_group": "C2", "property": "band gap", "method": {"name": "HSE06, without phonons or spin–orbit coupling", "program": "our DFT code", "known_error": "In our tests on three rock-salt chalcogenides of divalent europium, HSE06's gap was 1 to 1.5 eV narrower than the measured one, and we have no test on its other compounds."}, "notes": ["The least direct gap is taken within one spin.", "With divalent europium this gap depends on the code: VASP's is usually about 0.3 eV narrower than our DFT code's.", "HSE06 with spin–orbit coupling isn't set up here for magnets.", "Coordinates of k are in the reciprocal axes of the conventional cell.", "The remaining notes are on the crystal's structure and ground state.", "r²SCAN can make the volume of a compound of divalent Eu 5% too small.", "Going by its formulas, the lowest mixture of competing phases holds more trivalent Eu than the crystal does. r²SCAN binds that ion too weakly, and so puts the crystal too low against that mixture, by up to about 50 meV per atom.", "r²SCAN puts europium's filled 4f states too high, so the real gap may be much wider than r²SCAN's.", "r²SCAN+rVV10 can choose the wrong magnetic order, or give one to a crystal that really has none."], "caution": "The crystal's structure or ground state is in some doubt; see the notes after the results.", "values": {"band_gap_eV": 2.49, "gap_type": "indirect, but nearly direct", "valence_top_at": "Γ", "conduction_bottom_at": "zone-boundary point k = (1, 0, 0)", "least_direct_gap_eV": 2.51, "least_direct_gap_at": "zone-boundary point k = (1, 0, 0)", "band_gap_with_spin_orbit_eV": null}, "structure": {"cell": {"a": 14.256, "b": 4.373, "c": 7.292, "beta": 119.72}, "sites": [["Eu", "2a", 0, 0, 0], ["Ge", "2b", 0, 0.5412, 0.5], ["Br", "4c", 0.1276, 0.5023, 0.9445], ["Br", "4c", 0.1288, 0.9344, 0.4758]], "relaxed_in": "r²SCAN+rVV10", "starting_structure": "a calculated one from the Alexandria database"}, "ground_state": {"method": "r²SCAN+rVV10", "program": "our DFT code", "energy_above_hull_meV_per_atom": 48, "band_gap_eV": 0.54, "magnetic_order": "ferromagnetic", "kind_of_order_is_decided_in_this_method": false}, "notes_on_the_results": {"notes": ["Both edges belong to the majority spin.", "The remaining notes are on the crystal's structure and ground state.", "The magnetic order is undecided, since the lowest states are too close to rank with confidence."]}, "run_times": {"this_property": ["Our DFT code, HSE06 single point with band energies (6 atoms, 45 k-points, bands at 6 k-points, spin-polarised): 26 s on 16 vCPUs (Intel Xeon)."]}}